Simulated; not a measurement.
{"material": "amorphous Ge₄₆Se₅₄", "family": "selector and phase-change alloys", "design": {"base": "Ge", "second": "Se", "second_percent": 54, "third": null, "third_percent": 0, "fourth": null, "fourth_percent": 0}, "nominal_atomic_percent": {"Ge": 46.0, "Se": 54.0}, "method": "One cell of this glass, which learned potentials quenched from the melt and DFT then relaxed. One cell's values scatter about the glass's. The melts were cooled under a load, which was chosen to bring six trial glasses near their measured densities. So fast a quench leaves more disorder than a real glass has, and the composition may really crystallise or unmix. VASP then calculated the cells in r²SCAN+rVV10 at one k-point, without spin. A cell counts as relaxed if no force is over 0.15 eV/Å. A learned potential proposes how the ions follow a strain or a field, and directions in which it slides are pinned. That can leave one cell's modulus a fifth too high. The moduli are Voigt's averages, an upper bound. Neighbours are counted within 0.4 Å of the sum of their covalent radii but not across four-membered rings, and their means are over the atoms. The mean bond length averages each kind of bond's median. The formation energy is from the elements' crystals and molecules, whose runs had their own cutoff and k-meshes, with no correction. The electrons' responses are plain r²SCAN's. The spectrum is of independent electrons on a finer mesh, with the empty bands raised by HSE06's shift. Tauc's line is fitted where α is 100,000 to 400,000 per cm. The index is at 1550 nm, from that spectrum alone. The index leaves out the defects' absorption, below the Tauc gap or under 0.25 eV in r²SCAN. A nearly gapless cell's index can be a fifth from the others'.", "check_against_measurements": {"summary": "Against measurements on chalcogenide films and glasses, this method's mean error, and its root-mean-square error in a change, were: density 3% low and 4% (32 cases, and 1 with no value); Young's modulus 14% low and 20% (32 cases); index 7% high and 11% (18 cases); dielectric constant κ 4% high and 24% (8 cases, and 2 with no value); Tauc gap 22% low and 29% (27 cases). Over amorphous materials of all sorts, they were 1% high and 2% for 50 bond lengths, and 1% high and 13% for 53 coordination numbers. Between like materials the Tauc gap did no better than predicting no change. There were too few cases to judge dielectric constant κ. No formation energy or thermal conductivity was compared.", "properties": {"density": {"bar": "met", "least_change_taken_as_resolved": "10%"}, "Young's modulus": {"bar": "missed, with an error in a change of 20%, against a bar of 13% and 44% for predicting no change", "least_change_taken_as_resolved": "22%"}, "refractive index": {"bar": "missed, with an error in a change of 11%, against a bar of 3.5% and 22% for predicting no change", "least_change_taken_as_resolved": "13%"}, "mean bond length": {"bar": "missed, with an error in a change of 2.7% among films, against a bar of 2% and 22% for predicting no change", "least_change_taken_as_resolved": "4%"}, "mean coordination number": {"bar": "missed, with an error in a change of 13% (15% among films), against a bar of 10% and 69% for predicting no change", "least_change_taken_as_resolved": "17%"}}, "failed": {"Tauc gap, between like materials": "an error in a change of 29%, against a bar of 9% and 24% for predicting no change"}}, "atoms_in_the_cell": {"Ge": 46, "Se": 54}, "density_g_per_cm3": 4.682, "youngs_modulus_gpa": 30.904, "mean_coordination": 2.86, "mean_bond_length_angstrom": 2.438, "formation_energy_ev_per_atom": -0.153, "bulk_modulus_gpa": 20.617, "shear_modulus_gpa": 12.36, "failures": [], "structure_from_the_learned_potential": {"cubic_cell_side_angstrom": 13.877, "positions_angstrom": {"Ge": [[8.704, 3.844, 1.729], [2.026, 0.104, 3.01], [4.503, 0.409, 13.003], [10.316, 10.709, 4.585], [6.943, 9.216, 0.312], [4.77, 11.166, 11.393], [2.411, 5.213, 13.629], [10.774, 0.369, 0.804], [4.709, 10.605, 13.864], [6.633, 11.778, 4.539], [12.118, 5.134, 7.606], [4.631, 3.785, 6.38], [9.459, 9.639, 0.478], [2.233, 10.969, 0.847], [10.703, 2.474, 2.17], [3.786, 8.942, 5.901], [8.733, 3.314, 5.075], [1.998, 10.464, 3.255], [12.169, 12.449, 11.968], [4.317, 3.465, 9.762], [0.486, 3.279, 2.416], [7.484, 1.808, 6.822], [8.678, 6.351, 2.142], [10.785, 1.853, 8.577], [11.538, 4.978, 11.507], [1.405, 10.635, 10.422], [3.524, 2.073, 0.67], [8.256, 10.47, 10.956], [8.067, 0.428, 3.853], [0.207, 9.593, 4.733], [7.405, 9.049, 6.973], [8.799, 8.779, 4.867], [13.375, 13.715, 9.027], [10.407, 10.554, 12.251], [1.047, 7.287, 2.039], [1.08, 6.174, 5.33], [3.289, 6.894, 10.611], [6.281, 3.63, 12.655], [3.504, 1.546, 6.101], [8.209, 6.441, 12.33], [10.444, 7.844, 9.43], [11.635, 2.352, 10.929], [3.632, 13.411, 8.875], [4.771, 6.789, 6.606], [1.061, 8.088, 12.703], [10.135, 11.328, 2.162]], "Se": [[3.089, 13.054, 11.519], [3.903, 1.533, 2.924], [12.457, 11.114, 5.609], [13.456, 4.325, 5.867], [6.849, 8.661, 11.683], [2.736, 1.842, 8.552], [13.143, 7.533, 3.926], [13.167, 4.667, 9.652], [8.846, 12.111, 5.824], [1.233, 2.687, 0.199], [4.856, 4.058, 0.624], [1.567, 13.271, 0.786], [3.688, 8.817, 3.552], [6.562, 7.166, 8.11], [5.877, 1.623, 11.421], [13.738, 6.367, 13.826], [9.054, 6.457, 4.506], [10.364, 0.375, 12.301], [11.613, 7.48, 7.386], [13.796, 1.252, 10.91], [3.702, 9.965, 9.692], [9.417, 5.801, 10.095], [12.243, 4.245, 2.011], [0.858, 7.976, 10.351], [6.124, 5.473, 11.258], [5.51, 10.607, 6.657], [3.387, 7.778, 13.065], [2.27, 4.635, 11.254], [1.938, 5.058, 3.116], [5.567, 12.798, 0.608], [1.349, 12.378, 8.308], [7.225, 9.653, 3.355], [3.223, 5.323, 7.709], [2.604, 12.348, 4.594], [8.736, 0.641, 8.516], [12.546, 1.045, 7.18], [6.75, 12.236, 10.469], [11.555, 8.616, 11.364], [10.08, 3.883, 7.488], [6.46, 3.673, 7.968], [1.569, 9.232, 6.753], [8.687, 13.23, 1.546], [7.053, 2.679, 2.936], [5.639, 0.306, 6.456], [8.592, 3.47, 13.253], [11.67, 12.206, 9.57], [0.242, 10.062, 13.706], [0.204, 1.407, 3.834], [9.071, 9.782, 8.69], [6.567, 6.955, 1.152], [5.332, 5.429, 4.759], [10.395, 1.473, 4.314], [12.178, 12.471, 1.563], [10.454, 7.538, 1.064]]}}, "structure_relaxed_by_dft": {"cubic_cell_side_angstrom": 13.92, "positions_angstrom": {"Ge": [[8.755, 3.927, 1.854], [1.838, 0.119, 2.858], [4.625, 0.451, 13.182], [9.96, 10.641, 4.563], [7.146, 9.28, 0.238], [5.019, 11.192, 11.678], [2.46, 5.331, 13.627], [10.793, 0.339, 0.814], [4.761, 10.511, 0.228], [6.296, 11.913, 4.348], [12.345, 5.088, 7.668], [4.716, 3.865, 6.314], [9.633, 9.606, 0.497], [1.985, 11.027, 0.573], [10.71, 2.44, 2.208], [3.386, 8.966, 5.712], [8.912, 3.254, 5.169], [1.642, 10.581, 3.034], [12.451, 12.291, 12.16], [4.449, 3.666, 9.756], [0.45, 3.353, 2.368], [7.671, 1.867, 6.932], [8.793, 6.457, 2.242], [11.025, 1.744, 8.7], [11.581, 4.941, 11.471], [1.747, 10.682, 10.587], [3.54, 2.149, 0.674], [8.625, 10.345, 10.944], [7.955, 0.377, 3.759], [13.825, 9.635, 4.571], [6.97, 9.791, 7.297], [8.206, 8.936, 5.084], [13.664, 13.617, 9.163], [10.69, 10.406, 12.331], [1.025, 7.219, 1.937], [1.078, 6.217, 5.295], [3.34, 7.122, 10.55], [6.375, 3.685, 12.805], [3.637, 1.556, 6.179], [8.463, 6.477, 12.279], [10.647, 7.787, 9.455], [11.827, 2.174, 11.099], [3.973, 13.505, 9.045], [4.583, 6.958, 6.588], [0.854, 8.1, 12.606], [10.052, 11.351, 2.183]], "Se": [[3.35, 13.133, 11.618], [3.736, 1.557, 2.937], [12.153, 11.042, 5.546], [13.64, 4.27, 5.902], [7.135, 8.59, 11.631], [2.92, 1.854, 8.629], [13.167, 7.421, 3.802], [13.359, 4.699, 9.743], [8.571, 12.284, 5.667], [1.275, 2.86, 0.142], [4.917, 4.095, 0.712], [1.294, 13.389, 0.653], [3.231, 8.751, 3.338], [6.321, 7.501, 8.024], [5.89, 1.72, 11.555], [13.794, 6.137, 13.536], [8.891, 6.655, 4.598], [10.58, 0.209, 12.329], [11.852, 7.411, 7.427], [0.122, 1.179, 11.002], [4.04, 10.057, 9.824], [9.461, 5.779, 9.964], [12.222, 4.253, 2.016], [0.913, 8.179, 10.2], [6.293, 5.496, 11.37], [4.806, 10.819, 6.269], [3.232, 7.989, 12.963], [2.464, 4.705, 11.248], [1.965, 5.027, 3.142], [5.356, 12.835, 0.907], [1.686, 12.335, 8.499], [6.926, 9.808, 3.231], [3.242, 5.271, 7.746], [2.258, 12.396, 4.475], [8.865, 0.705, 8.693], [12.75, 0.824, 7.301], [7.119, 12.197, 10.893], [11.568, 8.242, 11.608], [10.368, 3.742, 7.541], [6.639, 3.873, 7.802], [1.189, 9.309, 6.602], [8.661, 13.243, 1.38], [7.097, 2.846, 3.156], [5.819, 0.392, 6.444], [8.626, 3.32, 13.459], [12.093, 11.968, 9.728], [13.771, 9.79, 0.02], [0.094, 1.483, 3.747], [9.391, 9.666, 8.729], [6.777, 7.022, 1.095], [5.12, 5.603, 4.693], [10.364, 1.291, 4.292], [12.147, 12.509, 1.739], [10.643, 7.561, 1.218]]}}, "run_times": ["melt and quench on a learned NEP in LAMMPS, and an anneal on PET-MAD-S 1.6, 6 runs (100 atoms): 756 to 1,267 s each on 4 vCPUs (AMD EPYC, Intel Xeon).", "r²SCAN+rVV10 relaxation in VASP, 6 runs (100 atoms): 321 to 1,048 s each on 16 vCPUs (AMD EPYC, Intel Xeon).", "r²SCAN response to a field in VASP, 4 runs (100 atoms): 1,077 to 2,839 s each on 16 vCPUs (AMD EPYC, Intel Xeon).", "r²SCAN+rVV10 force constants in VASP, 4 runs (100 atoms): 495 to 800 s each on 16 vCPUs (AMD EPYC).", "r²SCAN+rVV10 elastic constants in VASP, 6 runs (100 atoms): 774 to 1,300 s each on 16 vCPUs (AMD EPYC, Intel Xeon).", "HSE06 levels in VASP, 4 runs (100 atoms): 120 to 231 s each on 16 vCPUs (AMD EPYC, Intel Xeon).", "r²SCAN optical spectrum in VASP, 4 runs (100 atoms): 420 to 1,286 s each on 16 vCPUs (AMD EPYC, Intel Xeon)."]}